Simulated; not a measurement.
{"formula": "Hg2Cd2ZnSe5", "space_group": "I-4m2", "property": "infrared spectrum", "method": {"name": "r²SCAN+rVV10, from the harmonic vibrations at Γ and the Born charges, with the response to a field in r²SCAN", "program": "dft", "known_error": "In our tests of r²SCAN on 200 measured infrared and Raman lines of 41 crystals, half of the frequencies were within 1.6% and nine in ten within 7%, soft ones worst, but no intensity was compared with a measurement."}, "notes": ["By symmetry, the optical modes are 4A1, seen in Raman spectra alone; and 5B2 + 9E, seen in both Raman and infrared spectra.", "The lines are at their harmonic, transverse frequencies. Stability away from Γ wasn't calculated. Intensities are areas, averaged over directions and for a mole of the formula as it's written. A relative one has the largest as 100, and is null where symmetry forbids the line. Brackets give the direction of the field that is absorbed. Only the main shares of the kinetic energy are given. A line with no motion named may still stretch bonds.", "The remaining notes are on the crystal's structure and ground state.", "The ground state's two gaps alone don't show whether spin–orbit coupling has inverted the bands."], "caution": "Some of these results are doubtful; see the notes after them.", "structure": {"cell": {"a": 4.239, "c": 30.427}, "sites": [["Hg", "4e", 0, 0, 0.1977], ["Cd", "4e", 0, 0, 0.406], ["Zn", "2a", 0, 0, 0], ["Se", "2c", 0, 0.5, 0.25], ["Se", "4f", 0, 0.5, 0.0424], ["Se", "4f", 0, 0.5, 0.6452]], "relaxed_in": "r²SCAN+rVV10", "starting_structure": "a calculated one, made by putting other elements into a structure from the Materials Project or the Crystallography Open Database and relaxing it with the learned potential PET-OMat"}, "values": {"infrared_active_lines": 14, "strongest_line_cm-1": null}, "ground_state": {"method": "r²SCAN+rVV10", "program": "dft", "energy_above_hull_meV_per_atom": 23, "magnetic_order": "none"}, "notes_on_the_results": {"notes": ["In r²SCAN+rVV10 the least direct gap is only 0.28 eV, which is too small for us to rely on the response to a field. So the spectrum's numbers are only as calculated, and none but the number of lines counts as a value.", "The Born charges, as means over directions and each element's atoms, are 2.81 for Hg, 2.34 for Cd, 2.26 for Zn and −2.51 for Se.", "The lowest frequency is too near zero to tell whether the crystal would distort, since for such a vibration a real one under 20 cm⁻¹ can't be told from an imaginary one.", "The highest longitudinal wave lies at 216 cm⁻¹.", "Spin–orbit coupling may invert the bands, and these values, which leave it out, could then be far off.", "The remaining notes are on the crystal's structure and ground state.", "In r²SCAN+rVV10, a gap as narrow as this crystal's is often half the real one, or less."]}, "run_times": {"this_property": ["r²SCAN+rVV10 finite-difference Γ-point phonons with their ground state (10 atoms, 243 k-points): 11 s on one H100 GPU.", "r²SCAN DFPT permittivity and Born charges with their ground state (10 atoms, 243 k-points, 243-point k-mesh for the density and further k-points of its own for the field's response): 7.0 min on 4 vCPUs (Intel Xeon Platinum 8488C).", "Together these used 28 vCPU-minutes and 11 s of an H100."]}}